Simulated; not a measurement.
{"formula": "BaSr2As2", "space_group": "P-3m1", "property": "point defect", "of": {"defect": "Se on As's site"}, "method": {"name": "HSE06 supercell at one k-point, with the atoms held where r²SCAN+rVV10 left them after a search in PBEsol, and corrected for its size", "program": "VASP 6.6.1, with our DFT code for the band gap and the permittivities, and pydefect 0.10.1 for the correction"}, "notes": ["Charges from +1 to −1 were calculated, in a supercell of 50 atoms whose images lie 11.9 Å apart. There, at one mean-value k-point, away from Γ, VASP relaxed ten defect structures with PBEsol, and then, with r²SCAN+rVV10, the best at each charge that the defect held. A relaxation stops, often at its first step in the second functional, once it is predicted to gain under 4 meV more in the first or 8 meV in the second, and that gain is counted. One that runs out of steps may have up to 50 meV left. The size correction (after Kumagai and Oba) uses a static permittivity of 13.6 to 15.8 by axis.", "Only the nearest neighbours are listed, so longer bonds may be left out.", "A shallow level's depth isn't the hybrid's own, since the model takes its mass and permittivity from the study in r²SCAN.", "The remaining notes are on the crystal's structure and ground state.", "The gap in r²SCAN+rVV10 is typically 20 to 30% too narrow, by our tests."], "caution": "Some of these results are doubtful; see the notes after them.", "values": {"host_band_gap_eV": 2.02, "stable_charges": [1, 0], "transition_levels": [{"charges": "+1/0", "above_valence_band_eV": 1.98, "below_conduction_band_eV": 0.04, "kind": "shallow donor"}]}, "structure": {"cell": {"a": 5.116, "c": 7.905}, "sites": [["Ba", "1a", 0, 0, 0], ["Sr", "2d", "1/3", "2/3", 0.3496], ["As", "2d", "1/3", "2/3", 0.7591]], "relaxed_in": "r²SCAN+rVV10", "starting_structure": "a calculated one from the Alexandria database"}, "ground_state": {"method": "r²SCAN+rVV10", "program": "our DFT code", "energy_above_hull_meV_per_atom": 2, "magnetic_order": "none"}, "notes_on_the_results": {"notes": ["VASP then ran HSE06 on two of the defect's structures and on the perfect cell, with the atoms held. Those are the states that were stable in r²SCAN or might become so, and the hybrid hasn't tested any other charge. The valence-band top is the perfect cell's highest level, moved by r²SCAN's step from its k-point to the true top, and the gap of 2.0 eV is HSE06's by our DFT code.", "As the Fermi level rises through the gap, the defect's charge goes from +1 to 0. (+1/0) is shallow: no deeper state of its electron was found, and a hydrogen-like model with a calculated band mass of 0.67 free-electron masses binds it by roughly 0.044 eV. No negative state was found to be stable in the gap.", "Counting from the valence-band top, the study from r²SCAN+rVV10's energies, in the same gap, has (+1/0) shallow, about 0.044 eV from the conduction-band bottom by a hydrogen-like model.", "At a charge of +1, it has 4 Sr at 3.08 to 3.23 Å and 3 Ba at 3.69 Å, where As had 4 Sr at 3.08 to 3.24 Å and 3 Ba at 3.51 Å.", "In HSE06 some of the charge is in a band at a charge of 0, so that state is left out.", "At a charge of −1 the extra electrons spread widely from each of the search's usual starting structures that settled in PBEsol, whose conduction band lies too low. So four distorted starting structures were relaxed again at a k-point where that band lies 0.20 eV higher. None gave a settled structure with those electrons localised in the gap. A DX centre isn't ruled out.", "These further numbers aren't settled. A state at a charge of 0 isn't counted, since some of the charge is in a band. If it is counted, then by HSE06's own states, at +1 and 0, (+1/0) lies 0.02 eV below the conduction-band bottom. The energy of so spread an electron depends on the cell. At its one k-point, the perfect crystal's lowest empty level lies 0.20 eV above the conduction-band bottom, and the electron gains up to 0.07 eV by exchange with itself."], "on_the_method": {"known_error": "Twenty donors' levels were 0.13 eV from measured ones on average, but the eight deeper than 0.1 eV were 0.3 off and the worst 1.2."}}, "run_times": {"this_property": ["Our DFT code, r²SCAN single point, 2 runs (5 atoms): 7 s (75 k-points) and 9 s (288 k-points) on 4 vCPUs (AMD EPYC).", "Our DFT code, r²SCAN single point with band energies, 4 runs (5 atoms, 75 k-points): from 8 s (bands at 21 k-points) to 12 s (bands at 61 k-points) on 4 vCPUs (AMD EPYC), summing to 38 s.", "Our DFT code, HSE06 single point with band energies (5 atoms, 75 k-points, bands at 3 k-points): 32 s on 16 vCPUs (AMD EPYC).", "Our DFT code, r²SCAN single point with band energies (5 atoms, 144 k-points, bands at 4 k-points): 6 s on 4 vCPUs (AMD EPYC).", "Our DFT code, r²SCAN DFPT Γ-point phonons, permittivity and Born charges with their ground state (5 atoms, 108 k-points, further k-points of its own for the field's response): 24 s on 16 vCPUs (AMD EPYC).", "pydefect, finite-size charge corrections, 10 runs: 2 to 4 s each on 4 vCPUs, summing to 26 s.", "Its runs, timed or not, include those on the perfect crystal, and the semilocal search for the defect's structures."]}}